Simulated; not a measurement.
{"formula": "C20H8F6O6", "space_group": "P-1", "property": "refractive index and optical absorption", "method": {"name": "r²SCAN+rVV10 by independent particles, moved to HSE06's gap, without excitons, local fields, phonons or spin–orbit coupling", "program": "dft", "known_error": "In our tests on three crystals of molecules or rare-gas atoms the refractive index was 6 to 9% too high, partly because their relaxed cells are denser than the measured ones."}, "notes": ["Local fields, which are strong in a molecule or a molecular ion, would lower the index most along its bonds, and can halve the birefringence, though they hardly changed a carbonate's.", "The onsets rest on HSE06's gap, which is too narrow in such crystals, and leave out excitons, which lower a real edge and so take back much of that error, or reverse it. In our two tests, that gap lay 0.3 and 0.4 eV above the measured edge of absorption.", "Coordinates of k are in the reciprocal axes of the conventional cell.", "The remaining notes are on the crystal's structure and ground state.", "In a crystal of molecules, the gap in r²SCAN+rVV10 was typically 35 to 45% narrower than by G₀W₀ in our tests."], "structure": {"cell": {"a": 5.034, "b": 7.099, "c": 13.093, "alpha": 96.38, "beta": 97.75, "gamma": 109.96}, "sites": [["C", "2i", 0.0211, 0.3015, 0.3674], ["C", "2i", 0.0264, 0.1017, 0.6788], ["C", "2i", 0.1215, 0.0645, 0.9882], ["C", "2i", 0.1635, 0.0495, 0.2807], ["C", "2i", 0.173, 0.843, 0.59], ["C", "2i", 0.191, 0.2519, 0.3019], ["C", "2i", 0.1925, 0.0423, 0.6157], ["C", "2i", 0.273, 0.4734, 0.1831], ["C", "2i", 0.3392, 0.1795, 0.9666], ["C", "2i", 0.403, 0.6819, 0.0587], ["H", "2i", 0.0489, 0.259, 0.6984], ["H", "2i", 0.3036, 0.8016, 0.5392], ["H", "2i", 0.261, 0.7599, 0.0806], ["H", "2i", 0.2826, 0.561, -0.0076], ["O", "2i", 0.0212, 0.4391, 0.1553], ["O", "2i", 0.3883, 0.3955, 0.2602], ["O", "2i", 0.4908, 0.5933, 0.1462], ["F", "2i", 0.0482, 0.4964, 0.3892], ["F", "2i", 0.3272, 1.001, 0.2178], ["F", "2i", 0.3855, 0.1869, 0.5775]], "relaxed_in": "r²SCAN+rVV10", "starting_structure": "a measured one from the Crystallography Open Database"}, "values": {"refractive_index_at_long_wavelengths": 1.72, "electronic_permittivity": 2.96, "refractive_index_at_589_nm": 1.76, "refractive_index_at_589_nm_by_polarisation": {"at 36° from c": 1.5, "at 27° from b": 1.69, "at 50° from a": 2.05}, "birefringence_at_long_wavelengths": 0.488, "birefringence_at_589_nm": 0.549, "abbe_number": 24, "onset_of_direct_absorption_at_1_per_μm_eV": 4.82, "onset_above_band_gap_eV": 0.14, "onset_of_direct_absorption_at_10_per_μm_eV": 4.99, "direct_absorption_at_589_nm_per_μm": 0, "efficiency_of_an_ideal_solar_cell_0.5_μm_thick_by_direct_absorption_percent": 0.0}, "ground_state": {"method": "r²SCAN+rVV10", "program": "dft", "energy_above_hull_meV_per_atom": 408, "magnetic_order": "none"}, "notes_on_the_results": {"notes": ["Every transition is moved up by 0.93 eV, which makes the least direct gap 4.82 eV, as in HSE06. The band gap in HSE06 is 4.69 eV, and without phonons nothing is absorbed between the two.", "The transition across r²SCAN+rVV10's least direct gap, at the zone-boundary point k = (−0.5, 0.5, 0.5), is weak: its Kane energy 2|p|²/m is 0.98 eV, as a mean over polarisations. The first transition at that point whose mean Kane energy is 1 eV or more lies 0.31 eV higher.", "Some polarisation reaches 1 per μm at 4.82 eV, and each has done so by 5.15 eV. But they don't all reach it at once until 5.32 eV.", "Up to 12 eV, the mean ε₂, smoothed by 0.1 eV, has peaks of 6.5 at 6.0 eV, 5.8 at 6.4 eV, 2.0 at 9.1 eV and 0.83 at 9.9 eV.", "The remaining notes are on the crystal's structure and ground state.", "Its volume ends 6% smaller than in the measured structure from which it began. The calculation leaves out thermal and zero-point expansion."]}, "run_times": {"this_property": ["HSE06 single point with band energies (40 atoms, 16 k-points, bands at 5 k-points): 15 s on 16 vCPUs (AMD EPYC).", "r²SCAN+rVV10 single point with independent-particle optics (40 atoms, 40 k-points, 20-point k-mesh for the optics, 184 bands, k·p interpolation between the k-points): 45 s on 16 vCPUs (Intel Xeon).", "r²SCAN+rVV10 single point with independent-particle optics (40 atoms, 40 k-points, 1 k-point for the optics, 63 empty bands): 14 s on 16 vCPUs (AMD EPYC).", "Together these used 20 vCPU-minutes."]}}